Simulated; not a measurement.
{"formula": "LaAgAl", "space_group": "C2/m", "property": "Bader charges", "method": {"name": "r²SCAN, with Bader's analysis of the density", "program": "our DFT code", "known_error": "In our tests on over 100 crystals, our DFT code's and VASP's mean charges of an element differed by 0.01 e in the median, and by about 0.3 e at most, in perchlorates, where our DFT code's match a calculation with all the electrons."}, "notes": ["A Bader charge is not an oxidation state: in a salt it's usually smaller, and in an alloy it also counts how the atoms share the space.", "Our own script averages the atoms' charges, and gives any maximum of the density on a bond between two like atoms of a non-metal or metalloid to those atoms.", "Electrons between the atoms, as in an electride, count as an atom's unless the density has a maximum there."], "caution": "The crystal's structure or ground state is in some doubt; see the notes after the results.", "structure": {"cell": {"a": 10.722, "b": 4.739, "c": 7.736, "beta": 131.96}, "sites": [["La", "4i", 0.0387, 0, 0.2992], ["Ag", "4i", 0.324, 0, 0.2672], ["Al", "4i", 0.3416, 0, 0.8959]], "relaxed_in": "r²SCAN", "starting_structure": "a calculated one from the Alexandria database"}, "values": {"mean_charges_e": {"La": 1.39, "Ag": -1.23, "Al": -0.16}, "mean_basin_volumes_Å3": {"La": 24.2, "Ag": 27.4, "Al": 21.5}}, "ground_state": {"method": "r²SCAN", "program": "our DFT code", "energy_above_hull_meV_per_atom": 31, "magnetic_order": "none"}, "notes_on_the_results": {"notes": ["The remaining notes are on the crystal's structure and ground state.", "The crystal lies 31 meV per atom above another structure of this formula, one built by analogy with a form of LaAuAl, in space group Imm2."]}, "run_times": {"this_property": ["Our DFT code, r²SCAN single point with Bader charges (6 atoms, 672 k-points): 33 s on 4 vCPUs (Intel Xeon)."]}}